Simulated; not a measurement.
{"formula": "CaHgGe", "space_group": "P6_3mc", "property": "plasma frequency and Fermi velocity", "method": {"name": "r²SCAN", "program": "The DFT code and BoltzTraP2 26.3.1", "known_error": "In our tests on 28 metals, its plasma frequencies missed the measured ones by 13% in the median and were mostly too high, most of all in the magnets Fe and FeSn, at 1.7 and 2.6 times the measured."}, "notes": ["The sums over the Fermi surface are at 300 K, without spin–orbit coupling. The plasma frequency is Drude's, unscreened. All electrons are taken to have one mean free path λ, which isn't calculated. Correlations that make electrons heavier are left out."], "caution": "Some of these results are doubtful; see the notes after them.", "values": {"plasma_frequency_eV": 1.28, "rms_fermi_velocity_1e5_m_per_s": 6.14, "resistivity_times_mean_free_path_1e-16_ohm_m2": 202, "lowest_plasma_frequency_eV": 0.86, "highest_plasma_frequency_eV": 1.45, "resistivity_times_mean_free_path_along_best_axis_1e-16_ohm_m2": 168, "resistivity_times_mean_free_path_along_worst_axis_1e-16_ohm_m2": 342}, "structure": {"cell": {"a": 4.593, "c": 7.637}, "sites": [["Ca", "2a", 0, 0, 0], ["Hg", "2b", "1/3", "2/3", 0.2147], ["Ge", "2b", "1/3", "2/3", 0.8021]], "relaxed_in": "r²SCAN", "starting_structure": "a calculated one, made by putting other elements into a structure from the Materials Project or the Crystallography Open Database and relaxing it with the learned potential PET-OMat"}, "ground_state": {"method": "r²SCAN", "program": "dft", "energy_above_hull_meV_per_atom": 0, "magnetic_order": "none"}, "notes_on_the_results": {"notes": ["The plasma frequency is 1.45 eV in the ab plane and 0.86 along c, with a root mean square of 1.28. On their own k-mesh, these sums have 0.039 states per eV and atom at the Fermi level.", "The resistivity times λ is 168 × 10⁻¹⁶ Ω m² in the ab plane and 342 along c, with a harmonic mean of 202.", "A check of the slopes at some points suggests that the interpolation makes the plasma frequency about 6% too low.", "In this method it has few carriers, whose number rests on a slight overlap of the bands, so these figures are only rough.", "The remaining notes are on the crystal's structure and ground state.", "Learned potentials relaxed some other structures of this formula and put them higher, and DFT didn't calculate them, so one may still be lower."]}, "run_times": {"this_property": ["r²SCAN single point with band energies, 2 runs (6 atoms, 405 k-points): 18 s (bands at 56 k-points) and 32 s (bands at 120 k-points) on 4 vCPUs (Intel Xeon).", "r²SCAN single point with band energies, 15 runs (6 atoms, 405 k-points): from 9 s (bands at 308 k-points) to 95 s (bands at 3,588 k-points) on 16 vCPUs, summing to 9.5 min.", "BoltzTraP2, band interpolation and Boltzmann transport, 5 runs (6 atoms, 4 bands): from 3 s (120 irreducible k-points) to 29 s (2,002 irreducible k-points) on 4 vCPUs (Intel Xeon), summing to 46 s.", "BoltzTraP2, band interpolation and Boltzmann transport, 2 runs (6 atoms, 4 bands): 2.8 min (5,400 irreducible k-points) and 22 min (14,350 irreducible k-points) on 32 vCPUs.", "Together these used 16 vCPU-hours."]}}